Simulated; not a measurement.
{"formula": "CH3NdO7S", "space_group": "P4_1", "property": "band gap under pressure", "method": {"name": "r²SCAN+rVV10, from cells of slightly less and more volume with the shape and atoms relaxed, at 0 K", "program": "our DFT code", "known_error": "In our tests of r²SCAN on nine mostly stiff crystals without moments, the gap's dE/d ln V was on average 1.0 eV from the measured one and its dE/dP 7 meV per GPa, though a soft crystal's error per GPa can be many times that; none of those tests used our PAW files with 4f in the core."}, "notes": ["The remaining notes are on the crystal's structure and ground state.", "Nd is calculated as trivalent, with its 4f electrons held in the core, so their moment and levels are left out. Its PAW file is pslibrary's, regenerated with an added f projector that was set by agreement with VASP.", "The gap in r²SCAN+rVV10 is usually too narrow, but the 4f levels that are left out, above all Pr's and Tb's, can really lie inside a wide gap, and make the real one narrower still."], "caution": "Some of these results are doubtful; see the notes after them.", "structure": {"cell": {"a": 6.878, "c": 11.582}, "sites": [["Nd", "4a", 0.1104, 0.3564, 0], ["H", "4a", 0.008, 0.8398, 0.0435], ["H", "4a", 0.1701, 0.5954, 0.226], ["H", "4a", 0.3731, 0.5363, 0.1799], ["C", "4a", 0.0953, 0.8473, 0.9644], ["S", "4a", 0.2541, 0.3851, 0.6895], ["O", "4a", 0.0124, 0.8536, 0.6765], ["O", "4a", 0.1321, 0.3332, 0.7895], ["O", "4a", 0.1337, 0.4644, 0.5964], ["O", "4a", 0.1401, 0.6936, 0.9124], ["O", "4a", 0.2088, 0.6479, 0.3966], ["O", "4a", 0.2393, 0.5627, 0.1554], ["O", "4a", 0.3989, 0.5355, 0.7238]], "relaxed_in": "r²SCAN+rVV10", "starting_structure": "a measured one from the Crystallography Open Database"}, "values": {"gap_slope_with_pressure_meV_per_GPa": null, "gap_slope_with_log_volume_eV": null, "least_direct_gap_slope_with_log_volume_eV": null, "hydrostatic_bulk_modulus_GPa": 45.6}, "ground_state": {"method": "r²SCAN+rVV10", "program": "our DFT code", "energy_above_hull_meV_per_atom": 34, "band_gap_eV": 5.06, "magnetic_order_without_4f_moments": "none"}, "notes_on_the_results": {"notes": ["With 2% less and more volume (steps of 0.02 in ln V), and the shape and atoms relaxed, the pressure changes by +0.99 and −0.83 GPa, which is a bulk modulus of 45.6 GPa. Each 1% of volume changes a by 0.39% and c by 0.23%.", "The r²SCAN+rVV10 gap changes by +1 meV when squeezed and by +13 meV when stretched. Those make no single slope. The squeezed side alone gives a dE/d ln V of −0.06 eV and the stretched side 0.63, and neither counts as a result.", "The least direct gap changes by +5 meV when squeezed and by +15 meV when stretched. Those make no single slope. The squeezed side alone gives a dE/d ln V of −0.23 eV and the stretched side 0.74, and neither counts as a result."]}, "run_times": {"this_property": ["Our DFT code, r²SCAN+rVV10 relaxation in a fixed cell, 5 runs (52 atoms, 72 k-points): from 52 s (4 steps) to 1.7 min (9 steps) on 16 vCPUs (AMD EPYC), summing to 6.8 min.", "Our DFT code, r²SCAN+rVV10 single point with band energies, 3 runs (52 atoms, 16 k-points, bands at 22 k-points): 19 to 20 s each on 16 vCPUs (AMD EPYC), summing to 58 s.", "Together these used 2.1 vCPU-hours."]}}